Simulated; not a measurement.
{"formula": "ZnIn2O4", "space_group": "Fd-3m", "property": "band gap under pressure", "method": {"name": "r²SCAN, from cells of slightly less and more volume with the shape and atoms relaxed, at 0 K", "program": "dft", "known_error": "In our tests of r²SCAN on nine mostly stiff crystals without moments, the gap's dE/d ln V was on average 1.0 eV from the measured one and its dE/dP 7 meV per GPa, though a soft crystal's error per GPa can be many times that."}, "notes": ["The remaining notes are on the crystal's structure and ground state.", "The gap of an oxide of Zn, Cd, In or tetravalent Sn in r²SCAN is often half the real one."], "caution": "The crystal's structure or ground state is in some doubt; see the notes after the results.", "values": {"gap_slope_with_pressure_meV_per_GPa": 29.5, "gap_slope_with_log_volume_eV": -4.63, "least_direct_gap_slope_with_log_volume_eV": -4.67, "hydrostatic_bulk_modulus_GPa": 157}, "structure": {"origin_choice": 2, "cell": {"a": 8.925}, "sites": [["Zn", "8a", 0.125, 0.125, 0.125], ["In", "16d", 0.5, 0.5, 0.5], ["O", "32e", 0.256, 0.256, 0.256]], "relaxed_in": "r²SCAN", "starting_structure": "a calculated one from the Materials Project"}, "ground_state": {"method": "r²SCAN", "program": "dft", "energy_above_hull_meV_per_atom": 33, "band_gap_eV": 1.92, "magnetic_order": "none"}, "notes_on_the_results": {"notes": ["With 2% less and more volume (steps of 0.02 in ln V), and the shape and atoms relaxed, the pressure changes by +3.29 and −3.00 GPa, which is a bulk modulus of 157 GPa.", "The r²SCAN gap changes by +93 meV when squeezed and by −93 meV when stretched, so dE/d ln V is −4.63 eV and dE/dP is 29.5 meV per GPa.", "The least direct gap changes by +94 meV when squeezed and by −93 meV when stretched, so its dE/d ln V is −4.67 eV and its dE/dP is 29.7 meV per GPa.", "The remaining notes are on the crystal's structure and ground state.", "Learned potentials relaxed some other structures of this formula and put them higher, and DFT didn't calculate them, so one may still be lower."]}, "run_times": {"this_property": ["r²SCAN relaxation in a fixed cell, 3 runs (14 atoms, 6×6×6 k-mesh): from 6 s (1 step) to 16 s (3 steps) on 4 vCPUs (AMD EPYC), summing to 37 s.", "r²SCAN single point with band energies, 3 runs (14 atoms, 4×4×4 k-mesh, bands at 22 k-points): 7 to 9 s each on 4 vCPUs (AMD EPYC), summing to 24 s.", "Together these used 4.1 vCPU-minutes."]}}